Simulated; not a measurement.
{"step": "CH3C(N)CHO* → CH3C(N)CO* + H*", "face": "Cu(111)", "about": "Part of a network of reactions for the thermal atomic layer deposition of Cu on itself. The slab was cut from the crystal at rev-vdW-DF2's lattice (a = 3.608 Å), and is 6.2 Å thick, with its lowest 50% of atoms held. In rev-vdW-DF2's tests of this slab with Cl, CO and an adatom, a finer k-mesh than the energies' moved an energy of adsorption by up to 0.02 eV (1.4%), a wider cell (where the site was the same) by 0.03 eV (2.2%), and more held layers by 0.04 eV (3.0%), where the percentages are of those energies' mean size.", "method": "Plane-wave PAW DFT in our DFT code. rev-vdW-DF2 made the structures and vibrations, from starts that learned potentials proposed, and r²SCAN+rVV10, optB88-vdW and RPBE are single points on those structures. optB88-vdW is close kin to rev-vdW-DF2, so their agreement shows little, and RPBE has no dispersion, so it binds large fragments too weakly. A star marks what is adsorbed. Each fragment is alone in its cell on a clean face, where a film that grows is crowded and rough. Energies are electronic, with no zero-point energy unless they say so. The slab is Cu64, with its lowest 32 atoms held, in a cell of 0.90 nm² by 22.5 Å, with a dipole correction. Its k-mesh is 2×2 shifted for structures and 4×4 shifted for energies, which are extrapolated from a Gaussian smearing of 0.2 eV. Each energy had a search for lower electronic states. rev-vdW-DF2's also tested for a magnet, and the other methods have spin only where it found one. Wavenumbers are with the slab held still, so by the reduced mass the stretch of a bond to one of its atoms is too low, by up to about half where that atom is much the lighter. Reactants and products are each at their lowest found, and apart, from runs that aren't among those timed here. Atoms count as bonded within 1.22 times the sum of their covalent radii plus 0.1 Å, and hollows of different stacking aren't told apart.", "search": "The learned potential PET-MAD began 18 scans and 40 guesses with the bonds half made, and refined the lowest, which it also tried at 24 other places. Another learned potential climbed from 32 copies of the lowest tops. DFT tried 3 of the lowest paths, and a lower one may exist. Moves between sites and conformers are taken to be faster than the step. One calculator jumped between all these structures, which is the likely cause of any warning on its trajectory's energy.", "known_errors": ["Against 15 barriers of small molecules on Ru, Rh, Ir and NiAl, derived from measurements (three are those of functionals that match molecular beams, one of them RPBE), the mean absolute error was 0.41 eV (46% of the mean size) in rev-vdW-DF2, 0.50 (55%) in r²SCAN+rVV10, 0.35 (39%) in optB88-vdW and 0.16 (18%) in RPBE. On average rev-vdW-DF2 put the 7 from the gas 0.56 eV (77%) too low, the 5 splittings on the surface 0.29 eV (31%) too low and the 3 recombinations 0.28 eV (22%) too high. In rev-vdW-DF2, 29 differences between them of over 0.2 eV (0.87 on average) were 58% off, and 86% had the right sign. So rev-vdW-DF2 missed our pass mark (0.2 eV and 25%, with differences under 50% off and 85% right in sign). RPBE met it. Trends between faces are barely tested. No measured case had a halogen, a precursor or a large ligand, or was on Mo or a silicide.", "A random 162 steps were searched again on PET-MAD alone, about three times as hard and from another seed. In rev-vdW-DF2 its top was over 0.1 eV lower (about 14% of a typical barrier) in 24, and that much higher in 11. Only 10 of the lower ones were converged saddles that lead to the products, and those were at most 0.5 eV lower.", "As a test of the program alone, VASP made r²SCAN+rVV10 single points on the same structures for 1099 steps of smaller fragments without spin. Its barriers differed from our DFT code's by a mean 0.004 eV (0.6% of their mean size), and by at most 0.03."], "outcome": "The top is a saddle that was converged on DFT's forces, with a negative curvature along its mode. DFT relaxations from its two sides gave the structures before and after it. Those could stop at 0.05 eV/Å, so either may be a shelf and no true minimum.", "top_above_the_reactants_eV": {"rev-vdW-DF2": 1.02, "r²SCAN+rVV10": 0.97, "optB88-vdW": 1.12, "RPBE": 1.1, "range": "0.15 eV, 14% of their mean size (0.15 eV without RPBE)"}, "reaction_energy_eV": {"rev-vdW-DF2": 0.67, "r²SCAN+rVV10": 0.57, "optB88-vdW": 0.74, "RPBE": 0.71, "range": "0.17 eV, 25% of their mean size (0.17 eV without RPBE)", "signs": "agree"}, "rates": {"about": "By transition-state theory, at kT/h over the highest in free energy of the top and the two sides, with no tunnelling, diffusion or count of equivalent paths. Where two fragments meet, a constant is per site, and is to be multiplied by both coverages. The adsorbate's atoms vibrate harmonically on a rigid slab, with imaginary modes and those under 50 cm⁻¹ raised to that, which understates the entropy of what is loosely bound.", "°C": [200, 300, 400], "forward": {"rev-vdW-DF2_zero_point_change_to_the_top_eV": -0.19, "rev-vdW-DF2_prefactor_over_the_top_at_300_°C_per_s": "1.0e+13", "log10_rate_constant_per_s": {"rev-vdW-DF2": [4.1, 5.7, 6.9], "r²SCAN+rVV10": [4.6, 6.2, 7.3], "optB88-vdW": [3.0, 4.8, 6.1], "RPBE": [3.2, 5.0, 6.3], "range": [1.6, 1.4, 1.2], "range_without_RPBE": [1.6, 1.4, 1.2]}}, "backward": {"rev-vdW-DF2_zero_point_change_to_the_top_eV": -0.04, "rev-vdW-DF2_prefactor_over_the_top_at_300_°C_per_s": "4.8e+12", "log10_rate_constant_per_s": {"rev-vdW-DF2": [9.3, 9.9, 10.4], "r²SCAN+rVV10": [8.7, 9.5, 10.0], "optB88-vdW": [9.0, 9.6, 10.1], "RPBE": [8.8, 9.5, 10.0], "range": [0.6, 0.4, 0.4], "range_without_RPBE": [0.6, 0.4, 0.4]}}}, "in_rev-vdW-DF2": {"apart": {"CH3C(N)CHO*": "N to 3 Cu; O to 1 Cu", "CH3C(N)CO*": "C to 1 Cu (×2); N to 3 Cu", "H*": "H to 3 Cu"}, "along_the_path": {"before": {"eV_against_the_top_on_the_structures_mesh": -0.81, "parting_C7–H8_Å": 1.13, "bonded": "N to 3 Cu"}, "top": {"eV_against_the_top_on_the_structures_mesh": 0.0, "parting_C7–H8_Å": 1.69, "bonded": "C to 1 Cu (×2); N to 3 Cu; H to 1 Cu"}, "after": {"eV_against_the_top_on_the_structures_mesh": -0.12, "parting_C7–H8_Å": 2.34, "bonded": "C to 1 Cu (×2); N to 3 Cu; H to 3 Cu"}}, "at_the_top": {"bonds_to_the_slab_Å": {"C5–Cu(s)": [2.31], "N6–Cu(s)": [1.93, 1.96, 2.06], "C7–Cu(s)": [2.13], "H8–Cu(s)": [1.66]}, "own_bonds_Å": {"C1–H2": 1.1, "C1–H3": 1.1, "C1–H4": 1.1, "C1–C5": 1.5, "C5–N6": 1.3, "C5–C7": 1.53, "C7–O9": 1.2}, "bader_charge_e": -0.84, "bader_charges_e": {"C1": 0.03, "H2": 0.03, "H3": 0.04, "H4": 0.04, "C5": 0.57, "N6": -1.2, "C7": 0.85, "H8": -0.14, "O9": -1.06}, "work_function_eV": {"clean": 5.02, "with_it": 4.75}, "d_band_centre_of_the_bonded_atoms_when_clean_eV": -2.44, "largest_move_of_a_slab_atom_Å": 0.16, "wavenumbers_cm-1": "672i 64 85 117 135 205 238 262 287 372 526 566 595 665 744 937 984 1091 1217 1340 1404 1408 1458 1716 2935 3001 3037", "structure_Å": "C1 0.00 0.00 3.23; H2 0.40 -0.99 2.98; H3 0.82 0.71 3.40; H4 -0.58 -0.07 4.17; C5 -0.91 0.47 2.13; N6 -1.51 -0.29 1.27; C7 -1.22 1.97 2.13; H8 -2.58 2.04 1.13; O9 -1.09 2.73 3.05; Cu(s) -0.08 0.45 -0.02; Cu(s) -1.43 -1.86 0.14; Cu(s) -2.83 0.42 0.02; Cu(s) -1.42 2.68 0.13"}}, "run_times": ["a search for a fragment's poses with the learned potential PET-MAD (73 atoms): 684 s on 16 vCPUs (AMD EPYC).", "a search for a step's saddles with the learned potential PET-MAD (73 atoms): 1,296 s on 16 vCPUs (AMD EPYC).", "rev-vdW-DF2 search for a saddle and its ends in our DFT code, with the learned potential PET-MAD choosing the steps (73 atoms): 766 s on 16 vCPUs (AMD EPYC).", "rev-vdW-DF2 relaxation of a slab in our DFT code (64 atoms): 33 s on 16 vCPUs (AMD EPYC).", "rev-vdW-DF2 single point on a slab in our DFT code, with a search for lower electronic states, 3 runs (64 to 73 atoms): 61 to 339 s each on 16 vCPUs (AMD EPYC, Intel Xeon).", "r²SCAN+rVV10 single point on a slab in our DFT code, with a search for lower electronic states, 2 runs (64 to 73 atoms): 156 to 260 s each on 16 vCPUs (AMD EPYC).", "optB88-vdW single point on a slab in our DFT code, with a search for lower electronic states, 2 runs (64 to 73 atoms): 51 to 67 s each on 16 vCPUs (AMD EPYC).", "RPBE single point on a slab in our DFT code, with a search for lower electronic states, 2 runs (64 to 73 atoms): 42 to 62 s each on 16 vCPUs (AMD EPYC).", "searches for saddles and their ends with a learned potential, and not DFT (73 atoms): 15 s on one shared H100.", "rev-vdW-DF2 force constants of an adsorbate by finite differences in our DFT code, 2 runs (73 atoms): 336 to 788 s each on 16 vCPUs (AMD EPYC, Intel Xeon)."]}